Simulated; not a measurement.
{"formula": "Ca7TeBr12", "space_group": "R-3", "property": "electric field gradients and quadrupole couplings", "method": {"name": "r²SCAN+rVV10", "program": "dft", "known_error": "In our tests on 74 crystals, 83 quadrupole couplings of various elements lay typically 10% from the measured ones, and within 25% four times in five, though small ones can be far off."}, "notes": ["The gradients are for atoms at rest. Vzz is the tensor's principal value of largest size. A coupling is the size of eQVzz/h, for the isotope's tabulated quadrupole moment Q (Stone, IAEA, INDC(NDS)-0833, 2021). A site's number counts its element's sites in the structure's order.", "Spin–orbit coupling is left out, which can move the gradients at and beside Te. In our tests it moved some heavy elements' by next to nothing, and Bi's in Bi₂Se₃ by over half.", "The remaining notes are on the crystal's structure and ground state.", "The gap of a halide in r²SCAN+rVV10 is typically 25 to 35% too narrow, by our tests.", "With spin–orbit coupling a gap in r²SCAN+rVV10 is usually too narrow, so it needn't be nearer the real one than the gap without."], "structure": {"cell": {"a": 15.106, "c": 10.263}, "sites": [["Ca", "3a", 0, 0, 0], ["Ca", "18f", 0.0446, 0.185, 0.3235], ["Te", "3b", 0, 0, 0.5], ["Br", "18f", 0.0318, 0.5855, 0.1606], ["Br", "18f", 0.0433, 0.1708, 0.8331]], "relaxed_in": "r²SCAN+rVV10", "starting_structure": "a calculated one from the Alexandria database"}, "values": {"sites": {"Ca1": {"Vzz_1e21_V_per_m2": -0.33, "asymmetry": 0.0, "isotope": "43Ca", "quadrupole_coupling_size_MHz": 0.328, "highest_NQR_line_MHz": 0.07}, "Ca2": {"Vzz_1e21_V_per_m2": 0.61, "asymmetry": 0.74, "isotope": "43Ca", "quadrupole_coupling_size_MHz": 0.597, "highest_NQR_line_MHz": 0.121}, "Te": {"Vzz_1e21_V_per_m2": -0.006, "asymmetry": 0.0}, "Br1": {"Vzz_1e21_V_per_m2": -10.9, "asymmetry": 0.74, "Vzz_axis": "at 89° to its shortest bond (to Ca)", "isotope": "79Br", "quadrupole_coupling_size_MHz": 81.3, "highest_NQR_line_MHz": 44.2}, "Br2": {"Vzz_1e21_V_per_m2": 2.13, "asymmetry": 0.75, "Vzz_axis": "at right angles to c", "isotope": "79Br", "quadrupole_coupling_size_MHz": 15.9, "highest_NQR_line_MHz": 8.64}}}, "ground_state": {"method": "r²SCAN+rVV10", "program": "dft", "energy_above_hull_meV_per_atom": 28, "magnetic_order": "none"}, "notes_on_the_results": {"notes": ["By Löwdin's projections, Br1's p orbital along the axis of Vzz holds 1.90 electrons, and the two across it 1.81 each on average; Br2's p orbital along the axis of Vzz holds 1.82 electrons, and the two across it 1.83 each on average. These counts move charge from anions to cations, so they compare only between sites with like neighbours, and to about 0.03 electron. In our tests an imbalance of under 0.2 electron followed the gradient poorly."]}, "run_times": {"this_property": ["r²SCAN+rVV10 single point with electric field gradients (20 atoms, 4×4×4 k-mesh): 15 s on 16 vCPUs (Intel Xeon).", "r²SCAN+rVV10 single point (20 atoms, 4×4×4 k-mesh): 8 s on 16 vCPUs (AMD EPYC).", "Together these used 6.1 vCPU-minutes."]}}